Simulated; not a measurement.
{"formula": "Ni2RhZn", "space_group": "Cmmm", "property": "magnetocrystalline anisotropy and orbital moments", "method": {"name": "r²SCAN with spin–orbit coupling, in the projected form, by second variation, summed by tetrahedra, without the spins' canting", "program": "dft", "known_error": "On 20 ferromagnetic metals in our tests, given their measured structures and orders, it had the measured easy direction for 16 and the anisotropy constant within a factor of two for 10, but another order can reverse its sign. r²SCAN has no unique form for spins that can tilt. On 60 random magnets with small cells, in the DFT code but with smearing, older PAW data and coarser k-meshes, the spin–orbit part in its multicollinear form, which we trust less, differed from the projected form's by a median of 21%, and had the other sign for 6."}, "notes": ["The anisotropy is for 0 K, and includes the dipolar energy. We haven't tested the orbital moments against measurements."], "caution": "Some of these results are doubtful; see the notes after them.", "values": {"anisotropy_constant_MJ_per_m3": 0.0034, "anisotropy_energy_meV_per_magnetic_atom": 0.0003, "hard_axis": "c", "direction_is_clear_of_the_k_point_error": false, "spin_magnetisation_T": 0.24, "orbital_moments_μB": {"spins along b": {"Ni": 0.031, "Rh": 0.029}, "spins along a": {"Ni": 0.027, "Rh": 0.021}}}, "structure": {"cell": {"a": 5.118, "b": 7.182, "c": 2.599}, "sites": [["Ni", "4e", 0.25, 0.25, 0], ["Rh", "2c", 0.5, 0, 0.5], ["Zn", "2d", 0, 0, 0.5]], "relaxed_in": "r²SCAN", "starting_structure": "a calculated one from the Alexandria database"}, "ground_state": {"method": "r²SCAN", "program": "dft", "energy_above_hull_meV_per_atom": 98, "magnetic_order": "ferromagnetic", "kind_of_order_is_decided_in_this_method": false}, "notes_on_the_results": {"notes": ["Spin–orbit coupling is added to the collinear state by second variation. In r²SCAN the spin moments within atomic spheres are Ni 0.41, Rh 0.29 μB. The magnetic atoms are taken to be those of Ni and Rh.", "The easiest direction comes out as b. Spins along a cost 0.0003 meV per magnetic atom more, and along c, the hardest, 0.0251. The barrier between the first two is K = 0.003 MJ/m³, to within about 0.074 from the k-points and how they are summed. K is too near its error, so which direction is easier isn't settled.", "In meV per magnetic atom, the energy along a less that along b is made of +0.0088 from spin–orbit coupling in second variation with smearing, −0.0083 from removing the smearing and −0.0001 from the dipolar fields between the atoms (without a sample's shape). Half the change in each element's spin–orbit energy is Ni +0.0116, Rh −0.0034, Zn +0.0006. That splits what two elements cause together equally between them, and would add up to the first part if second order were exact. The shares leave out what removing the smearing adds, so they are at best a rough guide to which element causes the anisotropy.", "Orbital moments are means over a site's atoms, projected on orthogonalised (Löwdin) atomic orbitals, in second variation, and positive where parallel to the atom's spin.", "The anisotropy field 2|K|/M would be 0.0348 T and the hardness 0.27, but no field, magnetic hardness or energy product is given as a value, since K's sign isn't settled.", "The dipolar part is summed over the spin density of the run without spin–orbit coupling. It leaves out each atom's field on itself, taking an atom to be all the points that lie nearest to it.", "In its projected form, r²SCAN sees the spin density only along the direction that is being tested, so a tilt of the spins away from that direction has no exchange field. Symmetry lets the spins cant when they lie along some of these directions. The projected form leaves out the energy of that canting, which can exceed the whole anisotropy, and reverse its sign.", "The finest k-mesh has 27,000 points. The directions' energies are summed on it by tetrahedra, which have no smearing but converge more slowly with the k-mesh. The density, the spin and orbital moments and the elements' shares have a Gaussian smearing of 0.1 eV. The PAW data and the cutoff, of 528 eV, are the defaults of the DFT code.", "The remaining notes are on the crystal's structure and ground state.", "The magnetic order is undecided, since the lowest states are too close to rank with confidence. DFT often gives a metal weak moments that the real one lacks, so this one's may not be real."]}, "run_times": {"this_property": ["r²SCAN single point (4 atoms, 1,000 k-points, spin-polarised): 24 s on 4 vCPUs (Intel Xeon).", "NumPy and SciPy, dipolar sum over the spin density: 2 s on 4 vCPUs (Intel Xeon).", "r²SCAN single point with force-theorem magnetic anisotropy, continued from the converged state, 2 runs (4 atoms, 1,000 k-points, spin-polarised): 2.9 min (8,000-point k-mesh for the non-self-consistent bands) and 6.5 min (27,000-point k-mesh for the non-self-consistent bands) on 4 vCPUs (Intel Xeon).", "Together these used 39 vCPU-minutes."]}}